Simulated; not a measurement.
{"formula": "Ba2DySbO6", "space_group": "Fm-3m", "property": "point defect", "of": {"defect": "Zr on Dy's site"}, "method": {"name": "r²SCAN supercell at one k-point, searched from several starting structures in PBEsol, corrected for its size, and set against HSE06's band edges", "program": "VASP 6.6.1, with our DFT code for the band edges and the permittivity, and pydefect 0.10.1 for the correction"}, "notes": ["Charges from +1 to −1 were calculated, in a supercell of 60 atoms whose images lie 10.3 Å apart. There, at one mean-value k-point, away from Γ, VASP relaxed ten defect structures with PBEsol, and then, with r²SCAN, the best at each charge that the defect held. A relaxation stops, often at its first step in the second functional, once it is predicted to gain under 4 meV more in the first or 8 meV in the second, and that gain is counted. One that runs out of steps may have up to 50 meV left. The size correction (after Kumagai and Oba) uses a static permittivity of 22.", "Where Zr has a partly filled d or f shell, its levels are less sure, since r²SCAN misplaces such a shell.", "Each charge's spin was chosen at a k-point that splits degenerate levels, and in PBEsol unless another came close there, so a higher one may be the true one. Only the nearest neighbours are listed, so longer bonds may be left out. HSE06 often makes so wide a gap too narrow, by a few tenths of an eV or, in the widest, by over 2 eV, so levels may lie further from one edge or both than is given, and one just inside the true gap may be missed. The edges' error also passes into the formation energies of charged states, and of those with a shallow or localised carrier.", "The remaining notes are on the crystal's structure and ground state.", "Dy is calculated as trivalent, with its 4f electrons held in the core, so their moment and levels are left out. Its PAW file is pslibrary's, regenerated with an added f projector that was set by agreement with VASP.", "The gap in r²SCAN is usually too narrow, but the 4f levels that are left out, above all Pr's and Tb's, can really lie inside a wide gap, and make the real one narrower still.", "The ground state's values with spin–orbit coupling are our DFT code's without it, plus the changes that VASP finds in r²SCAN, since our DFT code can't add it with our PAW files that hold 4f electrons in the core."], "caution": "Some of these results are doubtful; see the notes after them.", "values": {"host_band_gap_eV": 5.64, "stable_charges": null, "transition_levels": [{"charges": "+1/0", "above_valence_band_eV": null, "below_conduction_band_eV": null}, {"charges": "0/-1", "above_valence_band_eV": null, "below_conduction_band_eV": null}], "formation_energy_with_fermi_level_at_valence_band_top_eV": {"+1": -3.11, "0": null, "-1": 6.07}, "formation_energy_with_fermi_level_in_mid_gap_eV": -0.29, "growth_for_these_energies": {"favours_the_defect": "most", "chemical_potentials_from_elements_at_0_K_eV": {"Zr": -6.48, "Dy": -6.64}, "in_equilibrium_with": ["elemental Sb", "solid BaZrO₃ from the Materials Project", "solid Ba₈Zr₃Sb₄O₂₄ from the Materials Project"]}, "unpaired_electrons_outside_4f_shells": {"+1": 0, "0": 1, "-1": 0}}, "structure": {"cell": {"a": 8.434}, "sites": [["Ba", "8c", 0.25, 0.25, 0.25], ["Dy", "4a", 0, 0, 0], ["Sb", "4b", 0.5, 0.5, 0.5], ["O", "24e", 0.2639, 0, 0]], "relaxed_in": "r²SCAN", "starting_structure": "a measured one from the Crystallography Open Database"}, "ground_state": {"method": "r²SCAN", "program": "our DFT code", "energy_above_hull_meV_per_atom": 0, "magnetic_order_without_4f_moments": "none"}, "notes_on_the_results": {"notes": ["Aligned by the mean electrostatic potential, HSE06's valence-band top lies 0.79 eV below r²SCAN's, and its conduction-band bottom 0.27 eV above r²SCAN's, whose gap is 4.58 eV with the supercell's settings. These values leave out spin–orbit coupling, which hardly changes the ground state's gap. The 4f electrons of Dy are held in the core, so any band edge, level or trapping that they would bring is left out. Unless it is said below, a deep level stays put while those edges move, so its depth changes by that edge's shift.", "The charges' crossing (+1/−1) lies 4.59 eV above the valence-band top.", "At a charge of +1, it has 6 O at 2.12 Å, where Dy had 6 O at 2.23 Å. At a charge of −1, it has 6 O at 1.89 to 2.17 Å, where Dy had 6 O at 2.23 Å. At a charge of 0 the defect has the localised electron. 29% of its orbital is on one Sb, with 46% in all on five O nearby. The Sb's 6 bonds to O, of 1.99 to 2.07 Å, lengthen by between 0.02 and 0.25 Å.", "The following capture's numbers are only for information, and aren't settled, since the energy of one of its two charges isn't. At a charge of 0 the defect can capture a hole from the valence-band top, which frees 4.47 eV. The atoms then move, by 2.4 amu^½ Å in mass-weighted distance, and give 1.53 eV to phonons, so the emission peaks at 2.94 eV. Of that relaxation, 0.38 eV is the correction for the cell's size, mostly for the ions' polarisation beyond it. The motion and its forces are only those within the cell. By the forces that set off that motion, the phonons' mean energy is 73 meV, and so the Huang–Rhys factor is 21. That makes the band 0.79 eV wide at half its height in the cold, and 0.84 eV at 300 K. The two states' parabolas cross 1.4 eV up, which is the classical barrier to capture without light. Any error in HSE06's gap passes into these energies.", "At a charge of 0 the electron is loosely trapped. In our tests such ones came out up to 1.1 eV deeper than in HSE06, so that charge's energy and levels aren't settled.", "These numbers aren't settled, and are only for information. The charges that came out stable are +1, 0 and −1. With the Fermi level at the valence-band top, the formation energy came out at 1.36 eV at a charge of 0. A localised carrier's energy is from an orbital of the distorted cell without it, and moves with its band edge from r²SCAN to HSE06. Counted from the valence-band top, the runs put the level (+1/0) at 4.47 eV and the level (0/−1) at 4.71 eV.", "O₂ is taken as no richer than at 1000 K and 1 bar, and all else is at 0 K. With the Fermi level less than 3.11 eV above the valence-band top its energy is below zero, so it would form until it had pushed the Fermi level back."], "on_the_method": {"known_error": "Twenty donors' levels were 0.15 eV from measured ones on average, but the seven deeper than 0.1 eV were 0.4 off and the worst 1.4; formation energies were 0.5 eV off for Schottky and Frenkel pairs, nearly all in halides, and a like calculation of neutral oxygen vacancies was 0.8 eV off."}}, "run_times": {"this_property": ["Our DFT code, r²SCAN single point (10 atoms, 4×4×4 k-mesh): 7 s on 4 vCPUs (Intel Xeon Platinum 8488C).", "Our DFT code, HSE06 single point with band energies (10 atoms, 4×4×4 k-mesh, bands at 1 k-point): 17 s on 16 vCPUs (Intel Xeon).", "Our DFT code, r²SCAN single point with band energies (10 atoms, 5×5×5 k-mesh, bands at 4 k-points): 6 s on 4 vCPUs (Intel Xeon).", "Our DFT code, r²SCAN DFPT Γ-point phonons, permittivity and Born charges with their ground state (10 atoms, 4×4×4 k-mesh, 4×4×4 k-mesh for the field's response in a reduced basis, 8×8×8 k-mesh for the sum of the electric susceptibility): 5.1 min on 4 vCPUs (Intel Xeon 6975P-C).", "pydefect, finite-size charge corrections, 13 runs: 2 to 3 s each on 4 vCPUs (AMD EPYC), summing to 35 s.", "Its runs, timed or not, include those on the perfect crystal, and any on an element, but not those behind its hull of competing phases."]}}